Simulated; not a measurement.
{"formula": "MoNi2Pd", "space_group": "P4/mmm", "property": "relaxed structure and formation energy", "method": {"name": "r²SCAN", "program": "dft", "known_error": "On alloys and other crystals with few anions or none in our tests, it missed measured formation enthalpies by 0.05 eV per atom and volumes by 1.5% on average. Its competing phases and elements may have used any of our builds. Put on one zero, their energies agreed within 0.13 meV per atom in nine of ten, but about one magnetic run in fifty ended in another state."}, "notes": ["A learned potential took the relaxation's first steps, and DFT finished it. No distortion of lower symmetry was looked for, except any that an order of spins or orbitals brings, so the crystal may be unstable against one.", "The hull is built from a list of measured and predicted phases of these elements, in the same method. Most of those were relaxed by a learned potential and then loosely by DFT, which in a few left the potential's cell as it was.", "In our tests the cohesive energies of 22 transition metals missed by 0.4 eV per atom on average, and a compound carries its elements' errors in proportion.", "The states at the Fermi level are averaged over about 0.1 eV.", "The formation energy is relative to bcc Mo, ferromagnetic fcc Ni and fcc Pd (ferromagnetic in r²SCAN, unlike the real metal; the moments lower that metal by about 10 meV per Pd atom).", "Our list of phases has no other structure of this formula, so none was compared."], "values": {"formation_energy_eV_per_atom": 0.021, "energy_above_hull_meV_per_atom": 85, "cohesive_energy_eV_per_atom": 4.74, "band_gap_eV": 0.0, "states_at_fermi_level_per_eV_per_atom": 0.94, "unenhanced_sommerfeld_coefficient_mJ_per_K2_per_mol_of_atoms": 2.22, "density_g_per_cm3": 10.36, "volume_Å3_per_atom": 12.82, "magnetic_order": "none", "dimensions_of_bonding": 3, "is_polar": false, "nearest_neighbours_Å": {"Mo–Ni": 2.59, "Ni–Pd": 2.64}, "neighbours": {"Mo": "8 Ni at 2.59 Å and 4 Mo at 2.66 Å [cuboctahedron]", "Ni": "4 Mo at 2.59 Å, 4 Pd at 2.64 Å and 4 Ni at 2.66 Å [cuboctahedron]", "Pd": "8 Ni at 2.64 Å and 4 Pd at 2.66 Å [cuboctahedron]"}, "shortest_distances_of_other_pairs_Å": {"Mo–Pd": 3.63}, "lowest_mixture_of_other_formulas": [{"formula": "MoNi3", "space_group": "Pmmn", "share_of_atoms": 0.667, "formation_energy_eV_per_atom": -0.054, "structure_is_from": "the Materials Project"}, {"formula": "MoPd2", "space_group": "Immm", "share_of_atoms": 0.208, "formation_energy_eV_per_atom": -0.079, "structure_is_from": "the Materials Project"}, {"formula": "MoPd8", "space_group": "I4/mmm", "share_of_atoms": 0.125, "formation_energy_eV_per_atom": -0.092, "structure_is_from": "Alexandria"}], "energy_above_that_mixture_meV_per_atom": 85}, "structure": {"cell": {"a": 2.658, "c": 7.257}, "sites": [["Mo", "1a", 0, 0, 0], ["Ni", "2h", 0.5, 0.5, 0.2449], ["Pd", "1b", 0, 0, 0.5]], "relaxed_in": "r²SCAN", "before_relaxation": {"source": "a calculated one from the Alexandria database", "space_group": "P4/mmm", "cell": {"a": 2.69, "c": 7.333}, "sites": [["Mo", "1a", 0, 0, 0], ["Ni", "2h", 0.5, 0.5, 0.2438], ["Pd", "1b", 0, 0, 0.5]]}}, "notes_on_the_results": {"notes": ["Weak moments appear on a coarse mesh of k-points, but not on the finest."]}, "run_times": {"relaxation_and_ground_state": ["The learned potential PET-OMat, first guess at the structure, which DFT may not use (4 atoms): 8 s on 4 vCPUs (Intel Xeon).", "r²SCAN single point, 26 runs: from 9 s (4 atoms, 588 k-points, spin-polarised, light settings) to 64 s (8 atoms, 294 k-points, spin-polarised, light settings) on 4 vCPUs (Intel Xeon), summing to 11 min.", "r²SCAN relaxation, 2 runs (4 atoms, 726 k-points, spin-polarised): 34 s (7 steps) and 40 s (8 steps) on 4 vCPUs (Intel Xeon).", "r²SCAN relaxation, 3 runs (4 atoms, 4,056 k-points): from 26 s (7 steps) to 55 s (spin-polarised, 5 steps) on 16 vCPUs (Intel Xeon), summing to 2.0 min.", "r²SCAN single point with band energies (4 atoms, 864 k-points, bands at 355 k-points): 16 s on 4 vCPUs (Intel Xeon).", "Together these used 81 vCPU-minutes."]}}